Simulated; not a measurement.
{"formula": "NiC6N2H4Br2", "space_group": "Pmc2_1", "property": "surface energy and band edges", "of": {"face": "(0 1 0)", "termination": "H (out of HBr), with C (out of 3 C) at 1.08 Å, H at 1.21 Å, H at 1.30 Å, 2 C (out of 3 C) at 1.77 Å, Br (out of HBr) at 2.72 Å and CN at 3.14 Å beneath it as cut"}, "method": {"name": "r²SCAN+rVV10 on a slab, with HSE06 for the band edges that are marked so", "program": "dft", "known_error": "Magnets with a gap are untested, and on ten faces of other crystals ionisation energies were on average 0.8 eV too low in r²SCAN and 0.4 eV off in HSE06, and up to 1.7 and 1.1 too low."}, "notes": ["The slab was started in the crystal's magnetic order, and no other was tried at the face.", "The band edges are the crystal's own, and leave out the face's states in the gap.", "Layers, chains or molecules can stay where the learned potential left them, with forces under the limit, so the outer atoms' moves are unsure.", "The moments are sizes, for each element's outermost atoms, however deep those lie. Each is within a sphere whose radius is about 0.4 of its atom's shortest bond, so a change in that bond at the face changes the value by that alone.", "The cut isn't flat, but goes round some atoms.", "The cut breaks no bond between nearest neighbours.", "The slab's atoms weren't shaken in DFT, so any distortion that orders the orbitals at the face may have been missed. In our tests with a U on six faces whose ions have a choice of orbitals, shaking lowered two surface energies, by 12 and 23%.", "The slab is bare and stoichiometric. A learned potential (PET-OMat) chose its cut and starting positions, from which r²SCAN+rVV10 relaxed it, with its middle held. A reconstruction may have been missed.", "The remaining notes are on the crystal's structure and ground state.", "Without a U, the gap in r²SCAN+rVV10 of a compound with moments on an open d shell can be several times too narrow.", "r²SCAN+rVV10 can choose the wrong magnetic order, or give one to a crystal that really has none."], "caution": "The crystal's structure or ground state is in some doubt; see the notes after the results.", "structure": {"cell": {"a": 3.682, "b": 7.131, "c": 15.83}, "sites": [["Ni", "2a", 0, 0.101, 0], ["C", "2a", 0, 0.1426, 0.3364], ["C", "2a", 0, 0.1591, 0.1841], ["C", "2a", 0, 0.2517, 0.2617], ["C", "2a", 0, 0.4394, 0.1123], ["C", "2a", 0, 0.448, 0.2637], ["C", "2a", 0, 0.459, 0.6872], ["N", "2a", 0, 0.0492, 0.3958], ["N", "2a", 0, 0.2512, 0.1108], ["H", "2a", 0, 0.0078, 0.1807], ["H", "2a", 0, 0.3077, 0.684], ["H", "2a", 0, 0.4772, 0.8233], ["H", "2a", 0, 0.4906, 0.5517], ["Br", "2b", 0.5, 0.1172, 0.5569], ["Br", "2b", 0.5, 0.311, 0.9386]], "relaxed_in": "r²SCAN+rVV10", "starting_structure": "a measured one from the Crystallography Open Database", "slab": {"atoms": 90, "thickness_A": 21.4, "surface_cell": {"a": 3.68, "b": 15.83, "gamma": 90.0}}}, "values": {"surface_energy_J_per_m2": 0.18, "cleavage_energy_meV_per_A2": 21.9, "ionisation_energy_eV": 4.64, "electron_affinity_eV": 2.82, "ionisation_energy_hse06_eV": 5.15, "electron_affinity_hse06_eV": 2.39, "gap_at_face_eV": 1.24, "empty_surface_states_below_conduction_bottom_eV": 0.57, "tensile_surface_stress_averaged_over_directions_N_per_m": -0.1, "outer_atoms_move_out_from_slab_middle_A": {"H": -0.02}, "moment_within_spheres_of_topmost_atoms_μB": {"Ni": 1.52}, "their_moment_within_spheres_in_the_crystal_μB": {"Ni": 1.52}}, "ground_state": {"method": "r²SCAN+rVV10", "program": "dft", "energy_above_hull_meV_per_atom": 246, "magnetic_order": "ferromagnetic", "kind_of_order_is_decided_in_this_method": false}, "notes_on_the_results": {"notes": ["The remaining notes are on the crystal's structure and ground state.", "The magnetic order is undecided, since the lowest states are too close to rank with confidence."]}, "run_times": {"this_property": ["The learned potential PET-OMat, first guess at the structure, which DFT may not use (30 atoms): 10 s on 4 vCPUs (Intel Xeon).", "The learned potential PET-OMat, screening and relaxations of candidate slabs, 5 runs: from 4.0 min (at most 96 atoms, 1 face) to 11 min (at most 200 atoms, 5 faces) on 16 vCPUs (AMD EPYC), summing to 33 min.", "r²SCAN+rVV10 relaxation in a fixed cell, 4 runs (spin-polarised, cell with vacuum): from 1.8 min (60 atoms, 10 k-points, 8 steps) to 7.7 min (150 atoms, 6 k-points, 12 steps) on 16 vCPUs (Intel Xeon), summing to 17 min.", "r²SCAN+rVV10 single point, 14 runs (spin-polarised): from 18 s (30 atoms, 42 k-points) to 6.4 min (150 atoms, 6 k-points, cell with vacuum) on 16 vCPUs (Intel Xeon), summing to 27 min.", "r²SCAN+rVV10 single point with band energies, 3 runs (spin-polarised): from 17 s (30 atoms, 24 k-points, bands at 1 k-point) to 5.9 min (150 atoms, 6 k-points, bands at 14 k-points, cell with vacuum) on 16 vCPUs (Intel Xeon), summing to 8.9 min.", "HSE06 single point with band energies (30 atoms, 24 k-points, bands at 4 k-points, spin-polarised): 2.1 min on 16 vCPUs (AMD EPYC).", "HSE06 single point, 2 runs (spin-polarised, cell with vacuum): 4.1 min (60 atoms, 4 k-points) and 5.2 min (90 atoms, 2 k-points) on 16 vCPUs (Intel Xeon).", "Together these used 26 vCPU-hours.", "These runs were for 6 cuts of its faces together."]}}